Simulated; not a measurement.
{"material": "NiAl(110) on CoSi₂(111) (fluorite structure)", "family": "metal films on silicides and a germanide", "design": {"metal": "NiAl(110)", "substrate": "CoSi2(111)"}, "interface": "NiAl(110) on CoSi₂(111) (fluorite structure)", "metal_structure": "caesium chloride", "model": "A clean film on a clean face, at 0 K. It is strained to a common cell with at least six of its atoms to a layer, and never to a smaller one or a multiple of that, even where the two lattices match, so it usually meets the face at many different sites. The work of adhesion is the work to part them, or twice the metal's surface energy if that is less. The contact angle follows from it by the Young–Dupré equation.", "method": "r²SCAN+rVV10 with PAW at 450 eV, in the DFT code. The learned potential PET-MAD searched for the face's reconstruction and the film's placing, and DFT relaxed the lowest that it found, with the ceramic's lower half held and the film's outer layers rigid. There is no dipole correction. Each material's crystal and surface energy, and an insulator's band edges, were calculated once beforehand, and aren't among this design's timed runs.", "check_against_measurements": {"summary": "No measurement of wetting was found for these crystals, so the values are unchecked. On insulating oxides and halides, the same method's changes were 0.73 J/m² off, against 0.84 for predicting none.", "properties": {}}, "known_limit": "The work to part is the strained film's, while the metal's surface energy is the unstrained one. The contact angle, the cap on the work of adhesion and any interface energy therefore mix the two, and may be biased where the strain changes the film's area by over 5%, as it does in this cell. The size of that bias wasn't calculated.", "warnings": ["The film is perfectly ordered, and none of its elements is let gather at a face. Its contact angle is only formal."], "work_of_adhesion_J_per_m2": 3.18, "work_to_part_J_per_m2": 3.18, "work_to_part_before_sides_relax_J_per_m2": 3.84, "work_to_part_by_PET_MAD_J_per_m2": 2.34, "contact_angle_degrees": 54, "metal_surface_energy_J_per_m2": 2.0, "ceramic_surface_energy_mean_of_both_faces_J_per_m2": 1.98, "first_layer_above_highest_ceramic_atom_angstrom": 1.71, "first_layer_to_nearest_ceramic_atom": {"Al–Si": {"least_angstrom": 2.42, "mean_angstrom": 2.51}, "Al–Co": {"least_angstrom": 2.56, "mean_angstrom": 2.73}, "Ni–Si": {"least_angstrom": 2.2, "mean_angstrom": 2.33}, "Ni–Co": {"least_angstrom": 2.58, "mean_angstrom": 2.77}}, "in_the_top_angstrom_of_a_cell_of_the_bare_face": "1 Si and 1 Co", "area_angstrom2": 97.6, "film_principal_strains": [0.0563, 0.0003], "angle_as_laid_between_film_shortest_in_plane_bond_and_face_shortest_repeat_degrees": 8.9, "k_mesh": [3, 3, 1], "crystals": ["CoSi₂ is indexed in Fm-3m, with a = 5.308 Å, as DFT relaxed it. It started from the Crystallography Open Database's entry 1008148, which PET-MAD relaxed first.", "NiAl is indexed in Pm-3m, with a = 2.857 Å, as DFT relaxed it. It started from the Crystallography Open Database's entry 9008802, which PET-MAD relaxed first."], "structure_relaxed_by_PET_MAD": {"cell_angstrom": [[7.506, 6.501, 0.0], [-7.506, 6.501, 0.0], [0.0, 0.0, 26.372]], "elements": ["Si", "Si", "Si", "Si", "Si", "Si", "Si", "Si", "Co", "Co", "Co", "Co", "Co", "Co", "Co", "Co", "Si", "Si", "Si", "Si", "Si", "Si", "Si", "Si", "Si", "Si", "Si", "Si", "Si", "Si", "Si", "Si", "Co", "Co", "Co", "Co", "Co", "Co", "Co", "Co", "Si", "Si", "Si", "Si", "Si", "Si", "Si", "Si", "Si", "Si", "Si", "Si", "Si", "Si", "Si", "Si", "Co", "Co", "Co", "Co", "Co", "Co", "Co", "Co", "Si", "Si", "Si", "Si", "Si", "Si", "Si", "Si", "Al", "Al", "Al", "Al", "Al", "Al", "Al", "Al", "Ni", "Ni", "Ni", "Ni", "Ni", "Ni", "Ni", "Ni", "Al", "Al", "Al", "Al", "Al", "Al", "Al", "Al", "Ni", "Ni", "Ni", "Ni", "Ni", "Ni", "Ni", "Ni", "Al", "Al", "Al", "Al", "Al", "Al", "Al", "Al", "Ni", "Ni", "Ni", "Ni", "Ni", "Ni", "Ni", "Ni", "Al", "Al", "Al", "Al", "Al", "Al", "Al", "Al", "Ni", "Ni", "Ni", "Ni", "Ni", "Ni", "Ni", "Ni"], "positions_angstrom": [[0.005, 8.673, 5.5], [-5.625, 5.423, 5.5], [1.881, 5.423, 5.5], [3.758, 8.673, 5.5], [-1.872, 5.423, 5.5], [-3.748, 8.673, 5.5], [5.635, 5.423, 5.5], [0.005, 2.173, 5.5], [-1.869, 7.591, 6.154], [0.007, 10.841, 6.154], [0.007, 4.341, 6.154], [1.884, 7.591, 6.154], [-3.746, 4.341, 6.154], [-5.623, 7.591, 6.154], [3.76, 4.341, 6.154], [5.637, 7.591, 6.154], [-3.745, 6.508, 6.939], [-1.869, 9.758, 6.939], [-1.869, 3.257, 6.939], [0.008, 6.508, 6.939], [1.884, 9.758, 6.939], [0.008, 0.007, 6.939], [1.884, 3.257, 6.939], [3.761, 6.508, 6.939], [-1.876, 7.584, 8.44], [0.0, 10.834, 8.44], [0.0, 4.334, 8.44], [1.877, 7.584, 8.44], [-3.753, 4.334, 8.44], [-5.63, 7.584, 8.44], [3.753, 4.334, 8.44], [5.63, 7.584, 8.44], [-3.753, 6.501, 9.237], [-1.877, 9.751, 9.237], [-1.877, 3.25, 9.237], [-0.0, 6.501, 9.237], [1.877, 9.751, 9.237], [0.0, 0.0, 9.237], [1.877, 3.25, 9.237], [3.753, 6.501, 9.237], [-0.006, 8.668, 10.026], [-5.616, 5.42, 9.962], [1.866, 5.421, 10.01], [3.767, 8.661, 10.002], [-1.879, 5.419, 9.948], [-3.764, 8.67, 10.03], [5.629, 5.415, 9.939], [0.015, 2.174, 10.026], [-3.759, 6.526, 11.491], [-1.917, 9.699, 11.513], [-1.833, 3.196, 11.54], [-0.031, 6.518, 11.501], [1.922, 9.713, 11.5], [0.043, 13.05, 11.45], [1.862, 3.244, 11.555], [3.745, 6.494, 11.471], [-0.026, 8.64, 12.491], [-5.605, 5.39, 12.269], [1.839, 5.451, 12.355], [3.787, 8.632, 12.421], [-1.894, 5.405, 12.215], [-3.776, 8.707, 12.428], [5.667, 5.392, 12.17], [0.057, 2.098, 12.626], [-1.965, 7.532, 12.998], [0.022, 10.803, 12.619], [-0.039, 4.377, 12.881], [1.888, 7.6, 12.854], [-3.712, 4.32, 12.865], [-5.495, 7.41, 13.119], [3.766, 4.475, 12.932], [5.587, 7.434, 12.924], [-3.867, 13.939, 14.825], [2.357, 11.657, 14.776], [-0.25, 10.494, 15.013], [-0.966, 14.808, 14.996], [-2.064, 18.633, 14.753], [1.755, 15.648, 14.882], [-6.745, 12.944, 14.851], [-2.962, 9.742, 14.927], [-4.788, 11.504, 14.909], [-5.941, 15.303, 14.828], [-1.093, 8.098, 14.991], [-2.187, 12.157, 14.776], [-3.2, 16.342, 14.865], [0.056, 12.721, 13.84], [-0.1, 17.096, 15.061], [3.633, 14.046, 14.862], [-3.434, 11.872, 16.874], [-4.457, 15.898, 16.84], [-7.199, 15.067, 16.914], [-0.622, 12.684, 16.748], [-1.68, 16.758, 16.867], [2.132, 13.546, 16.824], [1.279, 17.588, 16.927], [4.966, 14.257, 16.899], [-5.311, 13.468, 16.847], [1.237, 11.033, 16.869], [-1.594, 10.217, 16.902], [-2.505, 14.322, 16.844], [-3.577, 18.382, 16.72], [0.299, 15.197, 16.949], [-0.683, 19.134, 16.834], [3.105, 15.918, 16.89], [-3.938, 13.897, 18.852], [2.63, 11.459, 18.852], [-0.185, 10.647, 18.852], [-1.124, 14.71, 18.852], [-2.062, 18.772, 18.852], [1.691, 15.522, 18.852], [-6.753, 13.084, 18.852], [-3.0, 9.834, 18.852], [-4.877, 11.459, 18.852], [-5.815, 15.522, 18.852], [-1.124, 8.209, 18.852], [-2.062, 12.272, 18.852], [-3.0, 16.335, 18.852], [0.753, 13.084, 18.852], [-0.185, 17.147, 18.852], [3.568, 13.897, 18.852], [-3.469, 11.866, 20.872], [-4.408, 15.928, 20.872], [-7.222, 15.116, 20.872], [-0.654, 12.678, 20.872], [-1.593, 16.741, 20.872], [2.16, 13.491, 20.872], [1.222, 17.554, 20.872], [4.975, 14.303, 20.872], [-5.346, 13.491, 20.872], [1.222, 11.053, 20.872], [-1.593, 10.24, 20.872], [-2.531, 14.303, 20.872], [-3.469, 18.366, 20.872], [0.284, 15.116, 20.872], [-0.654, 19.179, 20.872], [3.099, 15.928, 20.872]]}, "structure_relaxed_by_DFT": {"cell_angstrom": [[7.506, 6.501, 0.0], [-7.506, 6.501, 0.0], [0.0, 0.0, 26.372]], "elements": ["Si", "Si", "Si", "Si", "Si", "Si", "Si", "Si", "Co", "Co", "Co", "Co", "Co", "Co", "Co", "Co", "Si", "Si", "Si", "Si", "Si", "Si", "Si", "Si", "Si", "Si", "Si", "Si", "Si", "Si", "Si", "Si", "Co", "Co", "Co", "Co", "Co", "Co", "Co", "Co", "Si", "Si", "Si", "Si", "Si", "Si", "Si", "Si", "Si", "Si", "Si", "Si", "Si", "Si", "Si", "Si", "Co", "Co", "Co", "Co", "Co", "Co", "Co", "Co", "Si", "Si", "Si", "Si", "Si", "Si", "Si", "Si", "Al", "Al", "Al", "Al", "Al", "Al", "Al", "Al", "Ni", "Ni", "Ni", "Ni", "Ni", "Ni", "Ni", "Ni", "Al", "Al", "Al", "Al", "Al", "Al", "Al", "Al", "Ni", "Ni", "Ni", "Ni", "Ni", "Ni", "Ni", "Ni", "Al", "Al", "Al", "Al", "Al", "Al", "Al", "Al", "Ni", "Ni", "Ni", "Ni", "Ni", "Ni", "Ni", "Ni", "Al", "Al", "Al", "Al", "Al", "Al", "Al", "Al", "Ni", "Ni", "Ni", "Ni", "Ni", "Ni", "Ni", "Ni"], "positions_angstrom": [[0.005, 8.673, 5.5], [-5.625, 5.423, 5.5], [1.881, 5.423, 5.5], [3.758, 8.673, 5.5], [-1.872, 5.423, 5.5], [-3.748, 8.673, 5.5], [5.635, 5.423, 5.5], [0.005, 2.173, 5.5], [-1.869, 7.591, 6.154], [0.007, 10.841, 6.154], [0.007, 4.341, 6.154], [1.884, 7.591, 6.154], [-3.746, 4.341, 6.154], [-5.623, 7.591, 6.154], [3.76, 4.341, 6.154], [5.637, 7.591, 6.154], [-3.745, 6.508, 6.939], [-1.869, 9.758, 6.939], [-1.869, 3.257, 6.939], [0.008, 6.508, 6.939], [1.884, 9.758, 6.939], [0.008, 0.007, 6.939], [1.884, 3.257, 6.939], [3.761, 6.508, 6.939], [-1.876, 7.584, 8.44], [0.0, 10.834, 8.44], [0.0, 4.334, 8.44], [1.877, 7.584, 8.44], [-3.753, 4.334, 8.44], [-5.63, 7.584, 8.44], [3.753, 4.334, 8.44], [5.63, 7.584, 8.44], [-3.753, 6.501, 9.237], [-1.877, 9.751, 9.237], [-1.877, 3.25, 9.237], [0.0, 6.501, 9.237], [1.877, 9.751, 9.237], [0.0, 0.0, 9.237], [1.877, 3.25, 9.237], [3.753, 6.501, 9.237], [-0.003, 8.668, 10.049], [-5.615, 5.416, 9.971], [1.868, 5.422, 10.018], [3.765, 8.666, 10.016], [-1.882, 5.418, 9.942], [-3.765, 8.68, 10.051], [5.628, 5.412, 9.928], [0.016, 2.177, 10.033], [-3.759, 6.551, 11.483], [-1.905, 9.71, 11.501], [-1.828, 3.213, 11.528], [-0.027, 6.553, 11.495], [1.925, 9.73, 11.498], [0.058, 13.082, 11.465], [1.86, 3.263, 11.545], [3.746, 6.505, 11.463], [-0.016, 8.666, 12.552], [-5.593, 5.41, 12.276], [1.826, 5.474, 12.349], [3.802, 8.635, 12.437], [-1.894, 5.435, 12.204], [-3.774, 8.745, 12.466], [5.68, 5.406, 12.149], [0.076, 2.119, 12.7], [-1.966, 7.547, 13.008], [0.031, 10.833, 12.619], [-0.048, 4.395, 12.88], [1.899, 7.617, 12.874], [-3.699, 4.325, 12.871], [-5.492, 7.427, 13.119], [3.767, 4.502, 12.939], [5.597, 7.435, 12.93], [-3.852, 13.941, 14.834], [2.36, 11.652, 14.783], [-0.243, 10.469, 14.991], [-1.001, 14.821, 15.01], [-2.078, 18.635, 14.754], [1.738, 15.651, 14.88], [-6.758, 12.949, 14.834], [-2.975, 9.727, 14.906], [-4.793, 11.516, 14.928], [-5.915, 15.295, 14.877], [-1.104, 8.098, 15.015], [-2.193, 12.153, 14.774], [-3.209, 16.345, 14.884], [0.062, 12.739, 13.874], [-0.114, 17.101, 15.054], [3.62, 14.024, 14.869], [-3.43, 11.872, 16.855], [-4.447, 15.899, 16.842], [-7.203, 15.06, 16.91], [-0.618, 12.67, 16.723], [-1.69, 16.759, 16.849], [2.121, 13.54, 16.81], [1.272, 17.595, 16.905], [4.951, 14.247, 16.888], [-5.317, 13.47, 16.826], [1.24, 11.009, 16.861], [-1.609, 10.184, 16.872], [-2.509, 14.308, 16.854], [-3.574, 18.388, 16.723], [0.294, 15.215, 16.943], [-0.689, 19.123, 16.81], [3.094, 15.927, 16.867], [-3.943, 13.894, 18.827], [2.625, 11.456, 18.827], [-0.19, 10.643, 18.827], [-1.128, 14.706, 18.827], [-2.067, 18.769, 18.827], [1.687, 15.519, 18.827], [-6.758, 13.081, 18.827], [-3.005, 9.831, 18.827], [-4.881, 11.456, 18.827], [-5.82, 15.519, 18.827], [-1.128, 8.206, 18.827], [-2.066, 12.268, 18.827], [-3.005, 16.331, 18.827], [0.748, 13.081, 18.827], [-0.19, 17.144, 18.827], [3.563, 13.894, 18.827], [-3.474, 11.862, 20.848], [-4.412, 15.925, 20.848], [-7.227, 15.112, 20.848], [-0.659, 12.675, 20.848], [-1.597, 16.738, 20.848], [2.156, 13.487, 20.848], [1.217, 17.55, 20.848], [4.971, 14.3, 20.848], [-5.351, 13.487, 20.848], [1.217, 11.05, 20.848], [-1.597, 10.237, 20.848], [-2.536, 14.3, 20.848], [-3.474, 18.363, 20.848], [0.279, 15.112, 20.848], [-0.659, 19.175, 20.848], [3.094, 15.925, 20.848]]}, "run_times": ["search of a film's placings with PET-MAD (136 atoms): 129 s on 16 vCPUs (AMD EPYC).", "r²SCAN+rVV10 relaxation of a slab, 5 runs (64 to 136 atoms): 31 to 678 s each on 16 vCPUs (AMD EPYC)."]}